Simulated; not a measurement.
{"formula": "Cu2HgSnTeS3", "space_group": "Cm", "property": "plasma frequency and Fermi velocity", "method": {"name": "r²SCAN", "program": "The DFT code and BoltzTraP2 26.3.1", "known_error": "In our tests on 28 metals, its plasma frequencies missed the measured ones by 13% in the median and were mostly too high, most of all in the magnets Fe and FeSn, at 1.7 and 2.6 times the measured."}, "notes": ["The remaining notes are on the crystal's structure and ground state.", "r²SCAN puts Cu's and Ag's filled d levels too high, so such a compound's gap is typically 0.6 to 1.1 eV too narrow, and can close."], "caution": "Some of these results are doubtful; see the notes after them.", "values": {"plasma_frequency_eV": null, "rms_fermi_velocity_1e5_m_per_s": null, "resistivity_times_mean_free_path_1e-16_ohm_m2": null}, "structure": {"cell": {"a": 8.133, "b": 8.127, "c": 6.918, "beta": 125.11}, "sites": [["Cu", "4b", 0, 0.2234, 0], ["Hg", "2a", 0.4889, 0, 0.4655], ["Sn", "2a", 0.9668, 0, 0.4674], ["Te", "2a", 0.3774, 0, 0.7744], ["S", "2a", 0.8794, 0, 0.7538], ["S", "4b", 0.3453, 0.2612, 0.1969]], "relaxed_in": "r²SCAN", "starting_structure": "a calculated one from the Open Quantum Materials Database"}, "ground_state": {"method": "r²SCAN", "program": "dft", "energy_above_hull_meV_per_atom": 70, "magnetic_order": "none"}, "notes_on_the_results": {"notes": ["BoltzTraP2 interpolated the bands from 6624 irreducible k-points. The sums over the Fermi surface are at 300 K, without spin–orbit coupling. The plasma frequency is Drude's, unscreened. All electrons are taken to have one mean free path λ, which isn't calculated. Correlations that make electrons heavier are left out. The figures below failed a check, so they are only a guide, and aren't given as values.", "The plasma frequency is 0.21 eV along b, 0.19 at 5° from the normal to the ab plane and 0.16 at 5° from a, with a root mean square of 0.19. The root-mean-square velocity is 3.17 × 10⁵ m/s. On their own k-mesh, these sums have 0.003 states per eV and atom at the Fermi level.", "The resistivity times λ is 3900 × 10⁻¹⁶ Ω m² along b, 5400 at 3° from the normal to the ab plane and 8600 at 3° from a, with a harmonic mean of 5400. A product of over 999 isn't given as a value, since it is only rough, and the k-mesh's noise can make it far too low.", "With under 0.02 states per eV and atom at the Fermi level the sums are unsure, since the k-meshes may miss or misjudge such small pockets of carriers. The valence and conduction bands overlap by next to nothing, if at all, so the number of carriers depends strongly on the temperature.", "A plasma frequency under 0.2 eV may be mostly the k-mesh's noise."]}, "run_times": {"this_property": ["r²SCAN single point with band energies, 13 runs (8 atoms, 245 k-points): from 15 s (bands at 113 k-points) to 69 s (bands at 1,656 k-points) on 16 vCPUs (AMD EPYC), summing to 8.3 min.", "BoltzTraP2, band interpolation and Boltzmann transport, 4 runs (8 atoms, 4 bands): from 2 s (113 irreducible k-points) to 21 s (2,186 irreducible k-points) on 4 vCPUs (AMD EPYC), summing to 30 s.", "BoltzTraP2, band interpolation and Boltzmann transport (8 atoms, 4 bands, 6,624 irreducible k-points): 2.0 min on 32 vCPUs (AMD EPYC).", "Together these used 3.3 vCPU-hours."]}}